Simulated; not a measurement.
{"material": "amorphous SiO₂/largely crystalline HfO₂ with an oxide layer of 75% Mg and 25% Pr", "family": "dipole layers between amorphous silica and largely crystalline hafnia", "design": {"dopant": "Mg", "codopant": "Pr", "share": 25}, "added_cations_1e14_per_cm2": {"Mg": 5.44, "Pr": 1.81}, "method": "Learned potentials made this structure. NEP89 quenched the two films, and PET-MAD relaxed them, and then, with every mass set to 25 u, melted the middle of the stack at 5000 K, held it at 3200 K for 4.5 ps, cooled it to 1400 K in 9 ps and then to 100 K, and relaxed it. r²SCAN in our DFT code at 500 eV (PAW, Γ point, dipole correction) then relaxed it for up to 12 steps, towards 0.12 eV/Å. Atoms tagged 0 stayed where the potentials put them, and those tagged 2 moved as one body. The undoped stacks' and crystalline oxides' values were calculated beforehand in our DFT code, with the same PAW files. A threshold shift is the vacuum step of a blank, which is the same stack with a layer of HfO₂, less this stack's. The learned potential is poor for open 4f shells, so it melted La in place of Pr, and only the DFT relaxation tells the two apart. There Pr is trivalent, with its 4f electrons held in the core, so their levels are left out of the gap.", "check_against_measurements": "This method missed its check: for six elements, differences between mean shifts were 0.32 V off, where 0.25 was allowed and predicting no change gives 0.44. That supports a large change's direction, and not its size. The other quantities are unchecked. No measured shift was compared for Pr.", "limits": "There is no silicon channel, gate metal or fixed charge, and the layer was put at the interface by hand. The potentials have no explicit long-range electrostatics. PET-MAD's energies favour large dipoles more than r²SCAN's do, so it probably exaggerates differences between layers. The slab's free faces can set its gap. The melt's height is fixed by an assumed volume for each oxide, which the added thickness mostly repeats.", "note": "This is one small glass. Its step scatters from glass to glass by 0.6 to 1.2 V, depending on the layer, so only the mean of many is a prediction. A state's shares are as our DFT code divides it among the atoms, and another division would give other shares.", "caution": "Some of these results are doubtful; see the notes after them.", "zero_of_the_shifts": "The blank only adds HfO₂ to HfO₂, which should shift nothing, yet its vacuum step lies 0.26 ± 0.05 V from that of the stack with no layer, for an unknown cause. So the zero of these shifts is unsure by about that much, and those from the blank were mostly more negative than the measured ones.", "threshold_shift_of_all_cells_V": {"mean": -0.412, "standard_error": 0.072, "cells": 128, "mean_from_the_stack_with_no_layer": -0.147}, "r2SCAN": {"vacuum_step_hafnia_less_silica_eV": -0.29, "slab_gap_eV": 4.211, "highest_filled_state_shares": {"O": 0.95, "Si": 0.0, "Hf": 0.05, "Mg": 0.0, "Pr": 0.0}, "lowest_empty_state_shares": {"O": 0.67, "Si": 0.13, "Hf": 0.02, "Mg": 0.16, "Pr": 0.01}, "threshold_shift_V": -1.075, "largest_force_left_eV_per_angstrom": 0.07, "dopants": {"Mg": {"effective_coordination_number": 3.8, "oxygen_bond_angstrom": 1.973, "share_of_its_oxygens_on_Si": 0.71, "share_of_its_oxygens_on_Hf": 0.24}, "Pr": {"effective_coordination_number": 4.78, "oxygen_bond_angstrom": 2.367, "share_of_its_oxygens_on_Si": 0.44, "share_of_its_oxygens_on_Hf": 0.56}}, "Si_O_Si_bridges": 41, "oxygens_on_one_Si": 14, "O_O_bonds": 0}, "structure_from_the_learned_potentials": {"cell_angstrom": [10.5, 10.5, 29.0], "elements": "O O O O O Si Si O Si Si Si Si O O O O O O Si O O O Si O Si Si O Si Si O O O O O O Si O O O O Si O O O O Si Si Si O O O Si Si Si O O O O O O O Si O O O Si O O Si Si O O Hf O O O Hf Hf O O O O Hf O O Hf O O Hf O Hf O O O Hf O O O O O Hf Hf O O O O O O O Hf O O O O O O O Hf Hf Hf Hf O O O O O Hf O O Hf Hf O O Hf Hf O O Hf Hf O Hf Hf O O Mg O O Pr Pr O Mg Mg O O O O Mg Mg Mg O O", "tags": "00011101110100101100001110110011101000110001010010101100001001111000111112211211212111211122221112222112222221121112112221112222221211211211122111111111111111111", "positions_angstrom": [[0.65, 7.372, 8.917], [7.923, 1.244, 9.146], [8.606, 9.774, 6.133], [1.701, 5.32, 13.869], [2.572, 0.053, 11.545], [7.643, 6.862, 10.341], [7.054, 9.508, 6.576], [6.332, 7.631, 10.985], [8.023, 2.847, 9.531], [5.057, 7.213, 11.892], [3.577, 5.791, 7.508], [1.67, 3.997, 12.882], [9.646, 9.429, 8.441], [1.666, 3.479, 5.581], [8.916, 7.893, 10.424], [0.365, 2.667, 7.679], [8.669, 1.751, 12.979], [4.141, 8.499, 12.134], [6.63, 6.561, 7.311], [2.725, 1.775, 7.203], [2.504, 6.864, 6.909], [7.392, 6.573, 8.756], [6.814, 4.339, 15.216], [0.092, 3.561, 12.817], [5.188, 6.686, 15.036], [6.426, 0.661, 8.883], [5.398, 0.783, 10.123], [9.741, 2.403, 11.985], [10.016, 9.482, 6.873], [9.395, 3.806, 5.808], [9.196, 3.078, 10.603], [7.936, 5.592, 11.217], [4.114, 3.36, 10.289], [0.58, 0.2, 6.69], [5.184, 1.796, 12.296], [1.262, 1.297, 7.692], [8.175, 3.65, 8.121], [7.003, 2.709, 5.882], [6.63, 3.126, 10.35], [2.12, 4.505, 11.401], [0.353, 3.848, 6.532], [1.536, 0.612, 9.121], [5.041, 6.431, 7.6], [4.27, 5.963, 11.164], [3.737, 4.37, 6.762], [2.596, 1.585, 14.702], [5.783, 1.675, 6.191], [3.136, 2.977, 6.197], [0.285, 1.294, 11.427], [4.432, 2.27, 5.464], [1.5, 3.792, 17.813], [7.929, 3.869, 6.535], [3.376, 4.818, 10.407], [1.273, 0.302, 10.679], [6.676, 9.743, 8.149], [6.801, 7.912, 6.406], [5.627, 1.62, 7.826], [6.175, 0.134, 5.75], [3.694, 0.361, 14.381], [0.434, 5.36, 7.149], [0.163, 8.031, 6.456], [10.167, 8.457, 9.619], [0.643, 9.228, 10.716], [5.598, 6.619, 13.364], [2.508, 2.781, 13.525], [0.928, 6.899, 7.362], [2.892, 5.455, 8.94], [7.207, 5.324, 6.424], [5.282, 2.323, 10.787], [1.992, 6.771, 14.623], [1.734, 8.13, 13.79], [8.327, 8.782, 17.804], [10.424, 2.404, 18.175], [1.514, 0.116, 21.523], [10.258, 8.222, 23.533], [6.823, 6.623, 19.654], [6.475, 7.928, 17.899], [3.261, 1.533, 22.006], [10.094, 9.198, 15.92], [4.978, 3.672, 17.947], [6.763, 0.163, 23.478], [1.534, 1.22, 17.953], [10.259, 6.781, 22.009], [6.758, 0.655, 15.001], [6.519, 3.676, 13.777], [8.596, 5.479, 19.388], [5.01, 7.896, 21.719], [3.225, 9.232, 19.697], [1.517, 10.344, 19.382], [1.833, 9.07, 17.402], [5.011, 9.369, 23.108], [8.522, 5.368, 21.524], [3.261, 0.164, 23.479], [8.508, 7.894, 21.722], [3.215, 2.611, 18.063], [3.327, 1.319, 19.785], [1.515, 6.658, 18.111], [6.757, 8.222, 23.536], [5.01, 2.647, 21.716], [6.762, 5.412, 23.478], [5.011, 4.119, 23.107], [1.447, 5.177, 19.413], [8.497, 1.247, 17.922], [10.264, 5.413, 23.483], [3.261, 5.414, 23.481], [3.262, 8.224, 23.534], [8.522, 0.116, 21.524], [1.513, 5.366, 21.524], [10.263, 0.162, 23.481], [10.33, 7.987, 17.476], [10.024, 4.007, 19.327], [8.511, 2.645, 21.721], [6.084, 7.757, 15.814], [10.336, 9.229, 19.185], [5.497, 5.202, 15.595], [1.51, 7.894, 21.722], [9.106, 6.191, 17.519], [3.217, 7.786, 18.285], [3.259, 6.784, 22.008], [6.758, 6.783, 22.009], [1.511, 9.369, 23.109], [3.281, 6.532, 19.931], [3.234, 2.237, 16.038], [0.852, 6.788, 15.756], [5.016, 0.12, 21.523], [10.263, 2.972, 23.53], [8.511, 9.368, 23.108], [6.759, 2.973, 23.532], [1.514, 2.644, 21.719], [1.513, 4.118, 23.108], [8.482, 10.266, 19.348], [3.263, 2.972, 23.533], [4.832, 9.144, 17.69], [5.0, 5.132, 19.38], [6.76, 1.535, 22.008], [10.251, 6.513, 19.965], [10.269, 1.172, 19.884], [8.514, 4.118, 23.108], [4.967, 10.45, 19.391], [6.706, 1.299, 19.855], [6.676, 2.524, 18.137], [10.262, 1.531, 22.007], [5.012, 5.369, 21.522], [3.214, 4.072, 19.604], [5.057, 0.344, 15.895], [4.856, 6.545, 17.95], [6.639, 9.292, 19.516], [9.034, 0.686, 15.395], [10.02, 4.857, 15.715], [7.014, 4.091, 19.336], [7.245, 5.272, 12.899], [6.744, 1.829, 13.458], [1.172, 0.826, 14.797], [8.023, 5.37, 14.735], [5.119, 1.183, 17.739], [3.548, 6.87, 15.16], [1.445, 9.5, 15.389], [2.198, 8.68, 12.047], [4.25, 0.061, 12.492], [7.331, 3.376, 16.39], [9.989, 2.675, 16.259]]}, "structure_after_r2SCAN": {"cell_angstrom": [10.5, 10.5, 29.0], "elements": "O O O O O Si Si O Si Si Si Si O O O O O O Si O O O Si O Si Si O Si Si O O O O O O Si O O O O Si O O O O Si Si Si O O O Si Si Si O O O O O O O Si O O O Si O O Si Si O O Hf O O O Hf Hf O O O O Hf O O Hf O O Hf O Hf O O O Hf O O O O O Hf Hf O O O O O O O Hf O O O O O O O Hf Hf Hf Hf O O O O O Hf O O Hf Hf O O Hf Hf O O Hf Hf O Hf Hf O O Mg O O Pr Pr O Mg Mg O O O O Mg Mg Mg O O", "tags": "00011101110100101100001110110011101000110001010010101100001001111000111112211211212111211122221112222112222221121112112221112222221211211211122111111111111111111", "positions_angstrom": [[0.65, 7.372, 8.917], [7.923, 1.244, 9.146], [8.606, 9.774, 6.133], [1.751, 5.32, 13.803], [2.568, 0.092, 11.522], [7.665, 6.882, 10.318], [7.054, 9.508, 6.576], [6.368, 7.682, 10.93], [8.021, 2.852, 9.527], [5.075, 7.275, 11.806], [3.577, 5.791, 7.508], [1.685, 4.028, 12.787], [9.646, 9.429, 8.441], [1.666, 3.479, 5.581], [8.937, 7.901, 10.43], [0.365, 2.667, 7.679], [8.629, 1.853, 12.939], [4.168, 8.565, 12.018], [6.63, 6.561, 7.311], [2.725, 1.775, 7.203], [2.504, 6.864, 6.909], [7.392, 6.573, 8.756], [6.839, 4.465, 15.101], [0.096, 3.625, 12.758], [5.184, 6.829, 14.922], [6.426, 0.661, 8.883], [5.388, 0.794, 10.106], [9.735, 2.457, 11.958], [10.016, 9.482, 6.873], [9.395, 3.806, 5.808], [9.213, 3.115, 10.56], [7.944, 5.582, 11.141], [4.12, 3.389, 10.264], [0.58, 0.2, 6.69], [5.16, 1.821, 12.271], [1.262, 1.297, 7.692], [8.175, 3.65, 8.121], [7.003, 2.709, 5.882], [6.627, 3.127, 10.337], [2.102, 4.591, 11.323], [0.353, 3.848, 6.532], [1.536, 0.612, 9.121], [5.041, 6.431, 7.6], [4.308, 6.007, 11.088], [3.737, 4.37, 6.762], [2.54, 1.651, 14.546], [5.783, 1.675, 6.191], [3.136, 2.977, 6.197], [0.242, 1.31, 11.405], [4.432, 2.27, 5.464], [1.37, 3.913, 17.586], [7.929, 3.869, 6.535], [3.394, 4.847, 10.386], [1.255, 0.335, 10.683], [6.676, 9.743, 8.149], [6.801, 7.912, 6.406], [5.627, 1.62, 7.826], [6.175, 0.134, 5.75], [3.652, 0.399, 14.376], [0.434, 5.36, 7.149], [0.163, 8.031, 6.456], [10.176, 8.465, 9.618], [0.639, 9.255, 10.696], [5.589, 6.688, 13.268], [2.535, 2.763, 13.278], [0.928, 6.899, 7.362], [2.892, 5.455, 8.94], [7.207, 5.324, 6.424], [5.269, 2.335, 10.768], [1.998, 6.81, 14.498], [1.756, 8.143, 13.626], [8.287, 8.836, 17.595], [10.341, 2.482, 17.953], [1.439, 0.198, 21.27], [10.183, 8.304, 23.28], [6.768, 6.71, 19.423], [6.441, 8.026, 17.737], [3.186, 1.615, 21.753], [10.071, 9.241, 15.697], [4.903, 3.765, 17.698], [6.688, 0.245, 23.225], [1.46, 1.314, 17.724], [10.184, 6.864, 21.756], [6.733, 0.647, 14.884], [6.403, 3.772, 13.71], [8.523, 5.53, 19.143], [4.935, 7.978, 21.466], [3.169, 9.316, 19.474], [1.464, 10.425, 19.138], [1.802, 9.168, 17.174], [4.936, 9.451, 22.855], [8.447, 5.45, 21.27], [3.186, 0.246, 23.226], [8.432, 7.976, 21.468], [3.126, 2.72, 17.815], [3.251, 1.406, 19.543], [1.457, 6.774, 17.916], [6.682, 8.304, 23.283], [4.935, 2.729, 21.463], [6.687, 5.494, 23.225], [4.936, 4.201, 22.854], [1.36, 5.271, 19.176], [8.433, 1.294, 17.675], [10.188, 5.495, 23.23], [3.186, 5.496, 23.228], [3.186, 8.306, 23.281], [8.447, 0.198, 21.27], [1.438, 5.448, 21.271], [10.188, 0.244, 23.228], [10.277, 8.039, 17.254], [9.926, 4.068, 19.122], [8.436, 2.727, 21.468], [6.007, 8.015, 15.604], [10.291, 9.309, 18.943], [5.604, 5.406, 15.544], [1.435, 7.976, 21.47], [9.071, 6.223, 17.271], [3.166, 7.878, 18.059], [3.184, 6.866, 21.755], [6.683, 6.865, 21.756], [1.436, 9.451, 22.856], [3.225, 6.61, 19.683], [3.011, 2.509, 15.811], [0.83, 6.849, 15.583], [4.94, 0.202, 21.27], [10.188, 3.054, 23.277], [8.436, 9.45, 22.855], [6.684, 3.055, 23.279], [1.439, 2.727, 21.466], [1.438, 4.2, 22.855], [8.444, 10.336, 19.117], [3.188, 3.054, 23.28], [4.778, 9.251, 17.466], [4.927, 5.214, 19.133], [6.685, 1.617, 21.754], [10.159, 6.602, 19.707], [10.185, 1.235, 19.636], [8.439, 4.2, 22.855], [4.884, 10.561, 19.154], [6.619, 1.39, 19.602], [6.579, 2.597, 17.899], [10.187, 1.613, 21.754], [4.937, 5.451, 21.269], [3.13, 4.165, 19.342], [5.118, 0.082, 15.8], [4.814, 6.655, 17.726], [6.569, 9.389, 19.282], [9.014, 0.722, 15.24], [10.043, 4.897, 15.519], [6.917, 4.171, 19.098], [7.184, 5.296, 12.782], [6.689, 1.921, 13.456], [1.117, 0.887, 14.557], [8.059, 5.426, 14.534], [5.009, 1.278, 17.479], [3.54, 6.943, 15.06], [1.429, 9.58, 15.188], [2.237, 8.686, 11.904], [4.232, 0.098, 12.493], [7.37, 3.496, 16.25], [9.96, 2.71, 16.031]]}, "notes_on_the_results": {"known_limit": "Where our DFT code holds a lanthanide's 4f shell in the core, it uses pslibrary's PAW files with an added f projector. That projector was set by agreement with VASP, so a repeat in VASP isn't wholly independent. "}, "run_times": ["melt and quench of 2 cells with the learned potential PET-MAD, 64 runs (161 atoms): 2,188 to 4,863 s each on 4 vCPUs (AMD EPYC, Intel Xeon).", "r²SCAN relaxation in our DFT code, 128 runs (161 atoms): 121 to 919 s each on 16 vCPUs (AMD EPYC, Intel Xeon).", "HSE06 single point in our DFT code, 4 runs (161 atoms): 596 to 662 s each on 16 vCPUs (AMD EPYC)."]}